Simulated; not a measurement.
{"formula": "Sn(PF6)F", "space_group": "P1", "property": "point defect", "of": {"defect": "Li on Sn's site", "site": ["Sn", "1a", 0, 0, 0]}, "method": {"name": "r²SCAN+rVV10 supercell at one k-point, searched from several starting structures in PBEsol, corrected for its size, and set against HSE06's band edges", "program": "VASP 6.6.1, with our DFT code for the band edges and the permittivity, and pydefect 0.10.1 for the correction", "known_error": "Twenty-four acceptors' levels were 0.26 eV from measured ones on average, and mostly too deep; formation energies were 0.5 eV off for Schottky and Frenkel pairs, nearly all in halides, and a like calculation of neutral oxygen vacancies was 0.8 eV off."}, "notes": ["Charges from +1 to −1 were calculated, in a supercell of 90 atoms whose images lie 10.4 Å apart. There, at one mean-value k-point, away from Γ, VASP relaxed eleven defect structures with PBEsol, and then, with r²SCAN+rVV10, the best at each charge that the defect held. A relaxation stops, often at its first step in the second functional, once it is predicted to gain under 4 meV more in the first or 8 meV in the second, and that gain is counted. One that runs out of steps may have up to 50 meV left. The size correction (after Kumagai and Oba) uses a static permittivity of 10.9 to 17.9 by axis. Of two sites it is on the one that is lowest at a charge of −1, by 0.09 eV in PBEsol. Its other charges were started only there, and on another site its levels may differ.", "This Li has no valence electron left to give once the defect's charge is −1, so at +1 the further holes are on the host's atoms. Only the nearest neighbours are listed, so longer bonds may be left out.", "The remaining notes are on the crystal's structure and ground state.", "The gap of a halide in r²SCAN+rVV10 is typically 25 to 35% too narrow, by our tests."], "caution": "Some of these results are doubtful; see the notes after them.", "values": {"stable_charges": null, "transition_levels": null, "formation_energy_with_fermi_level_at_valence_band_top_eV": null, "formation_energy_with_fermi_level_in_mid_gap_eV": null}, "structure": {"cell": {"a": 4.697, "b": 6.998, "c": 7.218, "alpha": 105.32, "beta": 103.42, "gamma": 90.5}, "sites": [["Sn", "1a", 0, 0, 0], ["Sn", "1a", 0.3491, 0.6933, 0.597], ["P", "1a", 0.5954, 0.5394, 0.0864], ["P", "1a", 0.887, 0.158, 0.5167], ["F", "1a", 0.0279, 0.9495, 0.4279], ["F", "1a", 0.0847, 0.1621, 0.7375], ["F", "1a", 0.1533, 0.2774, 0.4795], ["F", "1a", 0.3365, 0.4197, 0.1269], ["F", "1a", 0.3923, 0.5331, 0.8649], ["F", "1a", 0.4656, 0.7466, 0.1751], ["F", "1a", 0.5396, 0.9243, 0.868], ["F", "1a", 0.627, 0.0338, 0.5547], ["F", "1a", 0.6955, 0.1438, 0.2962], ["F", "1a", 0.7233, 0.3342, 0.9894], ["F", "1a", 0.7583, 0.3624, 0.6064], ["F", "1a", 0.8007, 0.5497, 0.301], ["F", "1a", 0.8573, 0.6612, 0.0399], ["F", "1a", 0.986, 0.7701, 0.7274]], "relaxed_in": "r²SCAN+rVV10", "starting_structure": "a guess, made by putting other elements into another crystal's structure, and relaxing or resizing it with learned potentials"}, "ground_state": {"method": "r²SCAN+rVV10", "program": "our DFT code", "energy_above_hull_meV_per_atom": 0, "magnetic_order": "none"}, "notes_on_the_results": {"notes": ["The band edges are HSE06's, by our DFT code, 6.2 eV apart. Aligned by the mean electrostatic potential, HSE06's valence-band top lies 0.47 eV below r²SCAN+rVV10's, and its conduction-band bottom 0.40 eV above r²SCAN+rVV10's, whose gap is 5.38 eV with the supercell's settings. These values leave out spin–orbit coupling, which narrows the ground state's gap by 0.05 eV. Unless it is said below, a deep level stays put while those edges move, so its depth changes by that edge's shift.", "The defect's levels aren't settled, since at a charge of +1 a run didn't finish or didn't settle.", "The study goes on without counting those runs of the defect, so none of the numbers below is settled. As the Fermi level rises through the gap, the defect's charge goes from +1 to 0, then −1. (+1/0) isn't settled: it comes out 0.81 eV above the valence-band top and 5.43 eV below the conduction-band bottom, but would move towards the trapped hole's level by as much as that one is too deep. The crossing (+1/−1) doesn't depend on that, and lies 1.44 eV above the valence-band top. (0/−1) lies 2.07 eV above the valence-band top and 4.17 eV below the conduction-band bottom: its hole traps itself on a single Sn (one with 3 F neighbours). That comes from the closed shell's own orbital, counted from the band edge, which avoids the self-interaction that spreads such a carrier. This level moves with that edge, so HSE06's shift is no part of its depth. A missing state could only deepen the acceptor level.", "At a charge of −1, it has 4 F at 1.88 to 2.08 Å, where Sn had 4 F at 2.15 to 2.56 Å (of which 1 F is now 3.16 Å away), and lies 1.0 Å off the site. At a charge of +1, it has 5 F at 1.83 to 2.60 Å, where Sn had 4 F at 2.15 to 2.56 Å (of which 2 F are now 4.02 to 4.16 Å away), and lies 1.6 Å off the site, and one Sn atom has moved 1.8 Å towards the defect's site. At a charge of 0 the defect has the trapped hole. 62% of its orbital is on one Sn, with 19% in all on two F nearby. The Sn's 3 bonds to F, of 2.11 to 2.38 Å, shorten by between 0.14 and 0.18 Å. The Sn moves 0.28 Å relative to those neighbours.", "Formation energy, not settled: 0.31 eV with the Fermi level in mid-gap (0.55 eV at the valence-band top and −2.81 eV at the conduction-band bottom), under the conditions of growth that favour the defect most, with chemical potentials, counted from the elements at 0 K, of −4.17 eV for Li and −1.96 eV for Sn, in equilibrium with solid PF₅ from the Materials Project, solid SnF₃ (structure by analogy) and solid LiPF₆ from the Materials Project. Where the energy is below zero, the defect would form until it had moved the Fermi level.", "At a charge of 0 the defect can capture an electron from the conduction-band bottom, which frees 4.17 eV. Its luminescence isn't settled, since its levels aren't, so these numbers are only for information. The atoms then move, by 9.4 amu^½ Å in mass-weighted distance, and give 1.98 eV to phonons, so the emission peaks at 2.19 eV. Of that relaxation, 0.54 eV is the correction for the cell's size, mostly for the ions' polarisation beyond it. The motion and its forces are only those within the cell. By the forces that set off that motion, the phonons' mean energy is 52 meV, and so the Huang–Rhys factor is 38. That makes the band 0.75 eV wide at half its height in the cold, and 0.86 eV at 300 K. The two states' parabolas cross 0.61 eV up, which is the classical barrier to capture without light. Any error in HSE06's gap passes into these energies.", "At a charge of +1 at least one starting structure didn't settle, or rearranged the whole cell, and is left out."]}, "run_times": {"this_property": ["Our DFT code, r²SCAN single point (18 atoms, 45 k-points): 16 s on 4 vCPUs (AMD EPYC).", "Our DFT code, r²SCAN single point (18 atoms, 200 k-points): 14 s on 16 vCPUs (AMD EPYC).", "Our DFT code, r²SCAN single point with band energies, 3 runs (18 atoms, 45 k-points): from 6 s (bands at 30 k-points) to 20 s (bands at 170 k-points) on 16 vCPUs, summing to 37 s.", "Our DFT code, HSE06 single point with band energies (18 atoms, 36 k-points, bands at 2 k-points): 2.1 min on 16 vCPUs (Intel Xeon).", "Our DFT code, r²SCAN single point with band energies (18 atoms, 96 k-points, bands at 4 k-points): 6 s on 16 vCPUs (AMD EPYC).", "Our DFT code, r²SCAN DFPT Γ-point phonons, permittivity and Born charges with their ground state (18 atoms, 45 k-points, further k-points of its own for the field's response): 96 s on 16 vCPUs (Intel Xeon).", "pydefect, finite-size charge corrections, 16 runs: 2 to 3 s each on 4 vCPUs, summing to 42 s.", "Its runs, timed or not, include those on the perfect crystal, and any on an element, but not those behind its hull of competing phases."]}}